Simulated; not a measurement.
{"material": "amorphous Si₆₂B₃₂P₆ oxide", "family": "silicate glasses and oxynitrides", "design": {"base": "Si", "second": "B", "second_percent": 32, "third": "P", "third_percent": 6, "fourth": null, "fourth_percent": 0, "nitrogen": 0}, "nominal_atomic_percent": {"B": 11.15, "O": 65.16, "P": 2.09, "Si": 21.6}, "method": "One cell of this glass, which learned potentials quenched from the melt and DFT then relaxed. One cell's values scatter about the glass's. Springs kept the hot anions from pairing. So fast a quench leaves more disorder than a real glass has, and the composition may really crystallise or unmix. VASP then calculated the cells in r²SCAN+rVV10 at one k-point, without spin. A cell counts as relaxed if no force is over 0.15 eV/Å. A learned potential proposes how the ions follow a strain or a field, and directions in which it slides are pinned. That can leave one cell's modulus a fifth too high. The moduli are Voigt's averages, an upper bound. Neighbours are counted within 1.32 times the cation's usual distance to its three nearest anions, and their means are over the cations. The mean bond length averages each kind of bond's median. The formation energy is from the elements' crystals and molecules, whose runs had their own cutoff and k-meshes, with no correction. The electrons' responses are plain r²SCAN's. The spectrum is of independent electrons on a finer mesh, with the empty bands raised by HSE06's shift. Tauc's line is fitted where α is 30,000 to 200,000 per cm, and no gap is given where it ends well below the cells' lowest transitions. The index is at 633 nm, from ε∞ in a finite field, with that spectrum's dispersion.", "check_against_measurements": {"summary": "Against measurements on dense films and bulk glasses of oxides and oxynitrides, this method's mean error, and its root-mean-square error in a change, were: density 1% low and 5% (45 cases); Young's modulus 18% low and 21% (29 cases); index 1% high and 3% (34 cases); dielectric constant κ 3% low and 37% (76 cases); Tauc gap 13% low and 23% (31 cases, and 1 with no value). Over amorphous materials of all sorts, they were 1% high and 2% for 50 bond lengths, and 1% high and 13% for 53 coordination numbers. No formation energy or thermal conductivity was compared.", "properties": {"density": {"bar": "met", "least_change_taken_as_resolved": "12%"}, "Young's modulus": {"bar": "missed, with an error in a change of 21% (23% among films), against a bar of 11% and 64% for predicting no change", "least_change_taken_as_resolved": "26%"}, "refractive index": {"bar": "missed, with an error in a change of 4.1% among films, against a bar of 3.5% and 19% for predicting no change", "least_change_taken_as_resolved": "7%"}, "dielectric constant κ": {"bar": "missed, with an error in a change of 37% (45% among films), against a bar of 15% and 90% for predicting no change", "least_change_taken_as_resolved": "57%"}, "Tauc gap": {"bar": "missed, with an error in a change of 23%, against a bar of 9% and 39% for predicting no change", "least_change_taken_as_resolved": "26%"}, "mean bond length": {"bar": "missed, with an error in a change of 2.7% among films, against a bar of 2% and 22% for predicting no change", "least_change_taken_as_resolved": "4%"}, "mean coordination number": {"bar": "missed, with an error in a change of 13% (15% among films), against a bar of 10% and 69% for predicting no change", "least_change_taken_as_resolved": "17%"}}}, "atoms_in_the_cell": {"B": 12, "O": 67, "P": 2, "Si": 22}, "density_g_per_cm3": 2.021, "youngs_modulus_gpa": 43.013, "mean_coordination": 3.667, "mean_bond_length_angstrom": 1.544, "formation_energy_ev_per_atom": -2.796, "static_dielectric_constant": 3.533, "refractive_index": 1.441, "tauc_gap_ev": 8.379, "bulk_modulus_gpa": 24.497, "shear_modulus_gpa": 17.813, "electronic_dielectric_constant": 2.056, "hse06_gap_between_levels_at_gamma_ev": 6.939, "failures": [], "structure_from_the_learned_potential": {"cubic_cell_side_angstrom": 11.535, "positions_angstrom": {"B": [[6.0, 3.221, 10.869], [7.773, 6.153, 3.947], [7.936, 10.393, 11.221], [1.723, 6.458, 8.549], [6.05, 2.128, 3.785], [4.91, 3.512, 8.476], [5.598, 1.887, 1.361], [1.266, 2.264, 0.338], [0.971, 11.427, 3.591], [6.608, 7.773, 2.762], [2.981, 3.76, 5.011], [0.841, 1.391, 6.634]], "O": [[5.225, 2.537, 0.223], [8.998, 5.568, 4.089], [8.946, 0.286, 8.049], [11.053, 3.498, 3.38], [9.724, 8.036, 8.455], [5.839, 2.58, 2.519], [4.074, 11.354, 10.822], [8.138, 1.253, 10.336], [0.768, 7.418, 8.637], [11.499, 9.84, 9.029], [7.602, 6.862, 7.514], [1.796, 4.092, 4.437], [1.908, 5.498, 9.509], [6.865, 4.468, 6.809], [10.581, 0.593, 9.879], [9.315, 1.053, 5.436], [2.531, 6.468, 7.449], [5.672, 0.528, 1.336], [11.409, 5.178, 11.033], [7.39, 6.651, 2.738], [6.243, 0.78, 4.031], [2.081, 1.169, 0.48], [11.089, 4.868, 5.55], [4.385, 0.189, 5.565], [8.898, 5.771, 11.163], [9.323, 3.54, 9.944], [9.61, 2.799, 7.434], [10.484, 6.397, 1.521], [7.09, 3.89, 11.331], [7.194, 9.006, 2.686], [11.271, 6.972, 3.919], [0.116, 0.677, 7.556], [8.522, 10.315, 0.91], [2.908, 9.025, 2.649], [0.115, 3.734, 8.811], [1.689, 0.122, 9.668], [6.607, 10.446, 10.961], [4.995, 2.75, 7.322], [9.829, 8.691, 2.542], [8.89, 10.81, 3.552], [3.634, 4.652, 5.788], [6.134, 3.037, 4.789], [0.734, 8.196, 1.713], [9.721, 5.39, 8.118], [9.653, 1.527, 2.726], [11.384, 0.229, 4.281], [3.486, 2.505, 4.756], [0.825, 10.669, 2.483], [2.158, 1.052, 6.537], [5.247, 7.745, 2.848], [9.806, 7.074, 6.081], [4.889, 10.294, 3.671], [6.923, 6.368, 4.988], [4.144, 4.634, 8.434], [0.322, 2.39, 5.837], [5.644, 3.193, 9.559], [9.386, 3.583, 1.113], [0.174, 2.357, 1.145], [1.604, 3.207, 10.933], [4.84, 9.626, 1.089], [10.767, 7.771, 10.771], [5.099, 6.485, 6.848], [6.535, 10.347, 5.63], [2.012, 10.053, 0.265], [8.791, 10.398, 10.102], [7.29, 1.817, 6.809], [2.217, 0.287, 4.004]], "P": [[9.036, 0.343, 9.618], [5.613, 11.093, 4.797]], "Si": [[1.659, 9.498, 1.746], [4.5, 9.162, 2.585], [11.091, 8.293, 9.256], [10.3, 6.116, 4.895], [6.617, 6.054, 6.537], [9.208, 6.818, 7.561], [3.819, 5.548, 7.128], [6.306, 3.0, 6.404], [2.475, 11.444, 11.072], [10.981, 7.588, 2.455], [8.667, 4.154, 11.284], [8.617, 9.716, 2.412], [0.891, 4.389, 10.085], [10.044, 3.87, 8.55], [9.8, 0.521, 3.994], [5.304, 10.914, 0.252], [3.042, 1.018, 5.195], [0.25, 11.426, 8.984], [10.384, 6.344, 11.459], [0.288, 3.647, 4.794], [8.843, 1.479, 6.911], [10.435, 2.784, 2.052]]}}, "structure_relaxed_by_dft": {"cubic_cell_side_angstrom": 11.562, "positions_angstrom": {"B": [[6.024, 3.235, 10.894], [7.793, 6.164, 3.958], [7.963, 10.44, 11.258], [1.73, 6.472, 8.57], [6.056, 2.129, 3.801], [4.922, 3.52, 8.497], [5.608, 1.896, 1.37], [1.253, 2.268, 0.344], [0.972, 11.46, 3.606], [6.628, 7.797, 2.773], [2.989, 3.764, 5.022], [0.847, 1.396, 6.65]], "O": [[5.256, 2.542, 0.222], [9.019, 5.573, 4.099], [8.975, 0.283, 8.064], [11.084, 3.498, 3.392], [9.756, 8.038, 8.473], [5.839, 2.586, 2.535], [4.076, 11.386, 10.867], [8.178, 1.269, 10.337], [0.773, 7.433, 8.668], [11.518, 9.86, 9.047], [7.62, 6.867, 7.533], [1.793, 4.092, 4.465], [1.912, 5.501, 9.525], [6.873, 4.476, 6.825], [10.611, 0.594, 9.887], [9.334, 1.053, 5.453], [2.538, 6.478, 7.465], [5.671, 0.534, 1.347], [11.434, 5.199, 11.04], [7.407, 6.669, 2.75], [6.249, 0.776, 4.036], [2.076, 1.173, 0.48], [11.108, 4.872, 5.56], [4.399, 0.19, 5.565], [8.924, 5.789, 11.192], [9.36, 3.558, 9.976], [9.629, 2.798, 7.461], [10.525, 6.408, 1.518], [7.123, 3.895, 11.352], [7.225, 9.027, 2.696], [11.289, 6.985, 3.926], [0.128, 0.661, 7.567], [8.55, 10.346, 0.917], [2.919, 9.061, 2.644], [0.113, 3.746, 8.823], [1.685, 0.119, 9.698], [6.635, 10.514, 11.0], [5.014, 2.743, 7.349], [9.852, 8.704, 2.538], [8.924, 10.834, 3.558], [3.644, 4.654, 5.803], [6.145, 3.029, 4.813], [0.736, 8.217, 1.723], [9.738, 5.395, 8.13], [9.665, 1.542, 2.742], [11.406, 0.25, 4.282], [3.499, 2.509, 4.763], [0.827, 10.688, 2.505], [2.171, 1.067, 6.55], [5.264, 7.78, 2.866], [9.825, 7.075, 6.093], [4.896, 10.327, 3.676], [6.949, 6.377, 5.005], [4.149, 4.64, 8.432], [0.317, 2.398, 5.864], [5.652, 3.236, 9.59], [9.419, 3.599, 1.117], [0.166, 2.354, 1.159], [1.579, 3.213, 10.962], [4.868, 9.653, 1.095], [10.792, 7.792, 10.796], [5.11, 6.498, 6.852], [6.544, 10.37, 5.625], [2.007, 10.089, 0.273], [8.822, 10.445, 10.133], [7.312, 1.823, 6.829], [2.218, 0.297, 4.02]], "P": [[9.067, 0.348, 9.631], [5.622, 11.12, 4.8]], "Si": [[1.657, 9.524, 1.753], [4.513, 9.195, 2.59], [11.121, 8.309, 9.277], [10.324, 6.122, 4.903], [6.631, 6.064, 6.551], [9.229, 6.827, 7.575], [3.826, 5.561, 7.131], [6.319, 3.002, 6.427], [2.474, 11.476, 11.104], [11.008, 7.602, 2.458], [8.697, 4.167, 11.316], [8.646, 9.74, 2.418], [0.89, 4.397, 10.101], [10.066, 3.878, 8.571], [9.818, 0.527, 4.005], [5.315, 10.947, 0.258], [3.053, 1.023, 5.205], [0.253, 11.445, 8.999], [10.414, 6.36, 11.483], [0.283, 3.647, 4.812], [8.864, 1.481, 6.928], [10.458, 2.791, 2.062]]}}, "run_times": ["melt and quench on the learned potential PET-MAD-S 1.6 (with VASP's single points, to correct its pressure), 6 runs (98 to 103 atoms): 6,481 to 7,931 s each on 4 vCPUs (AMD EPYC).", "r²SCAN+rVV10 relaxation in VASP, 6 runs (98 to 103 atoms): 287 to 2,444 s each on 16 vCPUs (AMD EPYC).", "r²SCAN response to a field in VASP, 4 runs (98 to 103 atoms): 768 to 1,969 s each on 16 vCPUs (AMD EPYC, Intel Xeon).", "r²SCAN+rVV10 force constants in VASP, 4 runs (98 to 103 atoms): 350 to 685 s each on 16 vCPUs (AMD EPYC, Intel Xeon).", "r²SCAN+rVV10 elastic constants in VASP, 5 runs (98 to 103 atoms): 951 to 1,725 s each on 16 vCPUs (AMD EPYC).", "HSE06 levels in VASP, 4 runs (98 to 103 atoms): 95 to 228 s each on 16 vCPUs (AMD EPYC).", "r²SCAN optical spectrum in VASP, 4 runs (98 to 103 atoms): 374 to 1,062 s each on 16 vCPUs (AMD EPYC, Intel Xeon).", "r²SCAN response to a field in VASP (again, by damped steps, as the Born charges had missed their sum rule), 3 runs (98 to 103 atoms): 2,146 to 3,278 s each on 16 vCPUs (AMD EPYC).", "r²SCAN+rVV10 elastic constants in VASP, with no result: 1,152 s on 16 vCPUs (AMD EPYC)."]}